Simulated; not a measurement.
{"formula": "PbYbCuSe3", "space_group": "Cmcm", "property": "orbital make-up of the electronic states", "method": {"name": "r²SCAN, with Löwdin's projections of the states", "program": "our DFT code", "known_error": "In our tests on 61 crystals, our DFT code and VASP agreed within 0.05 eV on a centre and 1 point on a share nine times in ten, but another choice of orbitals often changes a share by 10 to 60% of itself, and typically moves a centre by 0.1 eV, or by 0.3 for an early metal's d and 0.7 for a metal's p."}, "notes": ["Our DFT code projects the states on free atoms' orbitals, made orthogonal by Löwdin's method, and our own script averages over energy, so counts and shares are approximate.", "A shell's centre is the mean energy of the middle 80% of its filled states, over all its element's atoms, and its marks are the means around their 10% and 90% points. Its count includes its share of the bonds, so a formally empty shell has one too.", "Energies are from the Fermi level, and states are counted down to −12 eV, or −17 for Pb 6s, Pb 6p, Yb 5d and Se 4p. A shell may have gaps between its marks, so its centre is a mean and needn't be a level. Weight in a distant band can pull a mark far out, and the centre too.", "Densities of states are of both spins, and are converged to about 5%, except beside narrow peaks and in dips. Those at the Fermi level are averaged over about 0.1 eV, so beside a steep edge they take in its tail.", "The rest of the states lies in shells that aren't named, such as most elements' outer s, or in no orbital, as between the atoms. Most metals' empty p shells aren't projected on, so their neighbours' counts and shares take in part of that weight.", "The d shell of Yb is wide enough to take in part of the neighbours' states, so its weight in the filled states and at the Fermi level can be too high.", "These states are calculated without spin–orbit coupling, which would split Pb 6p, Se 4p and Yb 4f.", "The remaining notes are on the crystal's structure and ground state.", "r²SCAN binds trivalent Yb too weakly, by about 0.6 eV for each Yb atom beyond its usual error, and divalent YbCl₂ by 0.4, in our tests against measurement. It also puts Yb's filled 4f levels too high, which narrows the gap of a compound of divalent Yb or closes it.", "r²SCAN can give a metal moments that are too large, or that the real one lacks, and can choose the wrong order."], "caution": "The crystal's structure or ground state is in some doubt; see the notes after the results.", "structure": {"cell": {"a": 4.014, "b": 13.619, "c": 10.598}, "sites": [["Pb", "4c", 0, 0.2403, 0.25], ["Yb", "4a", 0, 0, 0], ["Cu", "4c", 0, 0.5283, 0.25], ["Se", "4c", 0, 0.9232, 0.25], ["Se", "8f", 0, 0.3608, 0.5691]], "relaxed_in": "r²SCAN", "starting_structure": "a calculated one from the Materials Project"}, "values": {"filled_shells": {"Pb 6s": {"electrons_per_atom": 1.9, "centre_eV": -7.54, "lower_mark_eV": -8.8, "upper_mark_eV": -2.3}, "Pb 6p": {"electrons_per_atom": 1.4, "centre_eV": null, "lower_mark_eV": null, "upper_mark_eV": -1.2}, "Yb 5d": {"electrons_per_atom": 2.0, "centre_eV": null, "lower_mark_eV": null, "upper_mark_eV": -0.9}, "Yb 4f": {"electrons_per_atom": 13.4, "centre_eV": -1.22, "lower_mark_eV": -1.8, "upper_mark_eV": -0.6}, "Cu 3d": {"electrons_per_atom": 9.7, "centre_eV": -2.09, "lower_mark_eV": -3.4, "upper_mark_eV": -0.7}, "Se 4p": {"electrons_per_atom": 4.6, "centre_eV": -2.55, "lower_mark_eV": -4.4, "upper_mark_eV": -0.6}}, "states_at_the_fermi_level_per_eV_per_atom": 0.57, "mean_states_per_eV_per_atom_in_ranges_from_the_fermi_level": {"−1.5 to 0 eV": 2.08, "−0.3 to 0 eV": 0.66, "0 to 0.3 eV": 0.54, "0 to 1.5 eV": 0.11}, "shares_at_the_fermi_level_percent": {"Yb 4f": 55, "Se 4p": 29, "Cu 3d": 11, "Yb 5d": 2, "Pb 6p": 1, "Pb 6s": 1, "the rest": 1}, "states_at_the_fermi_level_per_eV_per_atom_of_its_element": {"Pb 6s": 0.037, "Pb 6p": 0.039, "Yb 5d": 0.052, "Yb 4f": 1.87, "Cu 3d": 0.38, "Se 4p": 0.33}}, "ground_state": {"method": "r²SCAN", "program": "our DFT code", "energy_above_hull_meV_per_atom": 13, "magnetic_order": "antiferromagnetic"}, "notes_on_the_results": {"notes": ["Part of Pb 6p lies far down, among the s bands, which pull its lower mark down to −11.5 eV, and can pull its centre too, which comes out at −3.93 eV, so neither is given as a value.", "Part of Yb 5d lies far down, among the s bands, which pull its lower mark down to −12.9 eV, and can pull its centre too, which comes out at −4.93 eV, so neither is given as a value.", "Within 1.5 eV of the Fermi level the density of states, per eV and atom and averaged over about 0.1 eV, is highest (5.35) at −1.35 eV. It stays above half of that from −1.53 to −1.23 eV, which reaches beyond those 1.5 eV. Within 1.5 eV of the Fermi level it is lowest (0.000) at +1.05 eV.", "The remaining notes are on the crystal's structure and ground state.", "In its magnetic order, a distortion shifts atoms by up to 0.04 Å, which is averaged out in the structure that is given.", "With an open 4f shell on Yb, the crystal may really have a gap: in our tests r²SCAN left none in NaYbS₂, to which HSE06 gave 2.2 eV.", "Spin–orbit coupling takes the ground state's density of states at the Fermi level from 0.57 to 0.70 per eV per atom."]}, "run_times": {"this_property": ["Our DFT code, r²SCAN single point with density of states (24 atoms, 100 k-points, 630-point k-mesh for the density of states, spin-polarised): 6.5 min on 16 vCPUs (AMD EPYC)."]}}